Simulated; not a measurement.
{"formula": "Lu2Fe12P7", "space_group": "P-6", "property": "magnetic moments under pressure", "method": {"name": "r²SCAN, from cells of slightly less and more volume with the shape and atoms relaxed, at 0 K", "program": "dft", "known_error": "In our tests of r²SCAN on three strongly magnetic metals, the net moment's fall with pressure was within 12% of the measured one in two of them, but three times too small in YFe₂, and in 29 crystals whose d ln m/d ln V was 1 or more, another meta-GGA found no magnetic order in half, and typically differed by a factor of two in the rest."}, "notes": ["The remaining notes are on the crystal's structure and ground state.", "r²SCAN puts the magnetic metals Cr, Fe and Co too low in energy beside many of their compounds, so one that has been made can seem unstable, most of all where that element is among its competing phases.", "A non-collinear magnetic order, of which none was calculated, may be lower.", "r²SCAN can give a metal moments that are too large, or that the real one lacks, and can choose the wrong order."], "caution": "Some of these results are doubtful; see the notes after them.", "structure": {"cell": {"a": 9.195, "c": 3.523}, "sites": [["Lu", "1a", 0, 0, 0], ["Lu", "1d", "1/3", "2/3", 0.5], ["Fe", "3j", 0.0963, 0.3836, 0], ["Fe", "3j", 0.394, 0.2225, 0], ["Fe", "3k", 0.0583, 0.7698, 0.5], ["Fe", "3k", 0.5399, 0.115, 0.5], ["P", "1e", "2/3", "1/3", 0], ["P", "3j", 0.0775, 0.62, 0], ["P", "3k", 0.261, 0.055, 0.5]], "relaxed_in": "r²SCAN", "starting_structure": "a calculated one from the Materials Project"}, "values": {"log_moment_slope_with_log_volume": null, "hydrostatic_bulk_modulus_GPa": null}, "ground_state": {"method": "r²SCAN", "program": "dft", "energy_above_hull_meV_per_atom": 27, "magnetic_order": "antiferromagnetic"}, "notes_on_the_results": {"notes": ["Under pressure the cell's shape doesn't follow smoothly, so the numbers that follow may be far off, and don't count as results. With 2% less and more volume (steps of 0.02 in ln V), and the shape and atoms relaxed, in the same magnetic order, the pressure changes by +9.88 and −7.51 GPa, which is a bulk modulus of 435 GPa. Each 1% of volume changes a by −0.02% and c by 1.03%. The integral of the spin density's size, which is 1.20 μB per atom, changes by −6.69% when squeezed and by +9.81% when stretched, but some spins turn over, so no slope is given.", "Its elastic constants didn't settle whether the structure is mechanically stable, and these results are for it with its symmetry kept.", "The remaining notes are on the crystal's structure and ground state.", "In its magnetic order, a distortion strains the crystal by up to 0.4% and shifts atoms by up to 0.05 Å, which is averaged out in the structure that is given."]}, "run_times": {"this_property": ["r²SCAN relaxation in a fixed cell, 9 runs (42 atoms, 168 k-points, spin-polarised): from 8.7 min (5 steps) to 49 min (23 steps) on 16 vCPUs (AMD EPYC), summing to 4.1 h."]}}